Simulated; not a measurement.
{"formula": "VMnGa2", "space_group": "P4/mmm", "property": "electric field gradients and quadrupole couplings", "method": {"name": "r²SCAN", "program": "dft", "known_error": "In our tests on 74 crystals, none a known magnet or with a U, 83 quadrupole couplings lay typically 10% from the measured ones, but small ones can be far off, and in four salts with nearly degenerate d orbitals Fe's Mössbauer splittings were mostly 1.6 to 3 times too large."}, "notes": ["The gradients are for atoms at rest. Vzz is the tensor's principal value of largest size. A coupling is the size of eQVzz/h, for the isotope's tabulated quadrupole moment Q (Stone, IAEA, INDC(NDS)-0833, 2021).", "The gradients are those of the magnetic state, whose order, uneven filling of the orbitals or slight distortion can give a site a gradient or an asymmetry that the structure's symmetry forbids. Where it makes a site's atoms differ, the largest is given. An NQR line leaves out the hyperfine field of that order, which would split it.", "The remaining notes are on the crystal's structure and ground state.", "r²SCAN can give a metal moments that are too large, or that the real one lacks, and can choose the wrong order."], "caution": "Some of these results are doubtful; see the notes after them.", "structure": {"cell": {"a": 3.817, "c": 3.885}, "sites": [["V", "1a", 0, 0, 0], ["Mn", "1c", 0.5, 0.5, 0], ["Ga", "2e", 0, 0.5, 0.5]], "relaxed_in": "r²SCAN", "starting_structure": "a calculated one from the Alexandria database"}, "values": {"sites": {"V": {"Vzz_1e21_V_per_m2": -0.32, "asymmetry": 0.0, "isotope": "51V", "quadrupole_coupling_size_MHz": 0.407, "highest_NQR_line_MHz": 0.087}, "Mn": {"Vzz_1e21_V_per_m2": 2.56, "asymmetry": 0.0, "isotope": "55Mn", "quadrupole_coupling_size_MHz": 20.4, "highest_NQR_line_MHz": 6.12}, "Ga": {"Vzz_1e21_V_per_m2": -6.17, "asymmetry": 0.65, "Vzz_axis": "along c", "isotope": "69Ga", "quadrupole_coupling_size_MHz": 25.5, "highest_NQR_line_MHz": 13.6}}}, "ground_state": {"method": "r²SCAN", "program": "dft", "energy_above_hull_meV_per_atom": 55, "magnetic_order": "ferrimagnetic"}, "notes_on_the_results": {"notes": ["By Löwdin's projections, Ga's p orbital along the axis of Vzz holds 1.02 electrons, and the two across it 0.78 each on average. These counts move charge from anions to cations, so they compare only between sites with like neighbours, and to about 0.03 electron. In our tests such counts followed large changes of a gradient, but not always those of about 10%.", "At V and Mn, a coarser mesh of k-points may change the gradient by up to a quarter, or by 0.04 × 10²¹ V/m² where it is small."]}, "run_times": {"this_property": ["r²SCAN single point with electric field gradients, 2 runs (4 atoms, spin-polarised): 56 s (6,750 k-points) and 2.1 min (17,640 k-points) on 16 vCPUs (Intel Xeon).", "r²SCAN single point (4 atoms, 3,456 k-points, spin-polarised): 75 s on 4 vCPUs (Intel Xeon).", "Together these used 54 vCPU-minutes."]}}